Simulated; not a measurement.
{"formula": "MnInAlS4", "space_group": "Imma", "property": "effective masses", "method": {"name": "r²SCAN without spin–orbit coupling or phonons, as the bare bands' conductivity masses, averaged over each edge's carriers at 300 K", "program": "The DFT code and BoltzTraP2 26.3.1", "known_error": "We have no test on magnets, whose masses depend strongly on the functional."}, "notes": ["A carrier's mass is the harmonic mean over directions.", "The distance to the next band is the least at one k-point, among the states within 0.1 eV of the edge.", "Spin–orbit coupling on its heavy atoms can change the masses markedly.", "The moments are held in their order, which a real crystal may have lost at 300 K. Another order, even of nearly the same energy, can halve or double a heavy mass.", "Values are capped at 50 mₑ. A heavier mass is only rough, and the interpolation's noise can make it far too light.", "The remaining notes are on the crystal's structure and ground state.", "r²SCAN can choose the wrong magnetic order, or give one to a crystal that really has none."], "caution": "Some of these results are doubtful; see the notes after them.", "values": {"electron_mass_mₑ": 0.34, "electron_masses_by_direction_mₑ": {"along c": 0.27, "along a": 0.33, "along b": 0.47}, "electron_density_of_states_mass_mₑ": 0.34, "effective_density_of_conduction_states_at_300_K_per_cm3": 5e+18, "distance_to_the_next_conduction_band_of_its_spin_eV": 0.23, "hole_mass_mₑ": 0.97, "hole_masses_by_direction_mₑ": {"along a": 0.64, "along b": 0.66, "along c": "over 50"}, "hole_density_of_states_mass_mₑ": 2.2, "effective_density_of_valence_states_at_300_K_per_cm3": 8.3e+19, "distance_to_the_next_valence_band_of_its_spin_eV": 0.0}, "structure": {"cell": {"a": 7.319, "b": 7.459, "c": 10.426}, "sites": [["Mn", "4c", 0.25, 0.25, 0.25], ["In", "4a", 0, 0, 0], ["Al", "4e", 0, 0.25, 0.6336], ["S", "8h", 0, 0.0079, 0.2498], ["S", "8i", 0.2487, 0.25, 0.4962]], "relaxed_in": "r²SCAN", "starting_structure": "a calculated one from the Alexandria database"}, "ground_state": {"method": "r²SCAN", "program": "dft", "energy_above_hull_meV_per_atom": 51, "magnetic_order": "antiferromagnetic"}, "notes_on_the_results": {"notes": ["Holes: 0.64 mₑ along a, 0.66 along b and 130 along c, with a harmonic mean of 0.97. Their density-of-states mass, with all bands and valleys, is 2.22 mₑ. At the edge's own wavevector, the next band of its spin lies 0.02 eV lower. Among the states within 0.1 eV of the edge, that vertical distance falls to zero.", "The gap of these bands, 0.48 eV, is well under HSE06's, 1.33, so a light band's mass is probably too light.", "The real crystal may be a metal, without these band edges.", "The magnetic cell is twice as large as the crystal's primitive cell. That folds the bands, so the next band can be the same one, brought from another wavevector.", "The remaining notes are on the crystal's structure and ground state.", "Without a U, the gap in r²SCAN of a compound with moments on an open d shell can be several times too narrow."]}, "run_times": {"this_property": ["r²SCAN single point with band energies, 6 runs (28 atoms, 72 k-points, spin-polarised): from 28 s (bands at 26 k-points) to 1.7 min (bands at 320 k-points) on 16 vCPUs (AMD EPYC), summing to 6.8 min.", "BoltzTraP2, band interpolation and Boltzmann transport (28 atoms, 12 bands, 393 irreducible k-points): 8 s on 4 vCPUs (AMD EPYC).", "Together these used 1.8 vCPU-hours."]}}